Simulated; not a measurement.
{"formula": "Na3Cd2AsO6", "space_group": "C2/m", "property": "point defect", "of": {"defect": "Cd on Na's site", "site": ["Na", "2a", 0, 0, 0]}, "method": {"name": "HSE06 supercell at one k-point, with the atoms held where r²SCAN left them after a search in PBEsol, and corrected for its size", "program": "VASP 6.6.1, with our DFT code for the band gap and the permittivities, and pydefect 0.10.1 for the correction"}, "notes": ["Charges from +1 to −1 were calculated, in a supercell of 72 atoms whose images lie 9.6 Å apart. There, at one mean-value k-point, away from Γ, VASP relaxed eleven defect structures with PBEsol, and then, with r²SCAN, the best at each charge that the defect held. A relaxation stops, often at its first step in the second functional, once it is predicted to gain under 4 meV more in the first or 8 meV in the second, and that gain is counted. One that runs out of steps may have up to 50 meV left. The size correction (after Kumagai and Oba) uses a static permittivity of 8.1 to 16.6 by axis. Of two sites it is on the one that is lowest at a charge of +1, by 0.07 eV in PBEsol. Its other charges were started only there, and on another site its levels may differ.", "Only the nearest neighbours are listed, so longer bonds may be left out.", "The remaining notes are on the crystal's structure and ground state.", "The gap of an oxide of Zn, Cd, In or tetravalent Sn in r²SCAN is often half the real one."], "caution": "Some of these results are doubtful; see the notes after them.", "values": {"host_band_gap_eV": 2.97, "stable_charges": [1, 0], "further_charges_may_be_stable": true, "transition_levels": [{"charges": "+1/0", "above_valence_band_eV": 2.94, "below_conduction_band_eV": 0.03, "kind": "shallow donor"}]}, "structure": {"cell": {"a": 5.585, "b": 9.633, "c": 5.664, "beta": 110.02}, "sites": [["Na", "2a", 0, 0, 0], ["Na", "4g", 0, 0.3356, 0], ["Cd", "4h", 0, 0.1672, 0.5], ["As", "2d", 0, 0.5, 0.5], ["O", "4i", 0.2926, 0, 0.6979], ["O", "8j", 0.2076, 0.3612, 0.7089]], "relaxed_in": "r²SCAN", "starting_structure": "a calculated one from the Open Quantum Materials Database"}, "ground_state": {"method": "r²SCAN", "program": "our DFT code", "energy_above_hull_meV_per_atom": 96, "magnetic_order": "none"}, "notes_on_the_results": {"notes": ["VASP then ran HSE06 on two of the defect's structures and on the perfect cell, with the atoms held. Those are the states that were stable in r²SCAN or might become so, and the hybrid hasn't tested any other charge. The valence-band top is the perfect cell's highest level, moved by r²SCAN's step from its k-point to the true top, and the gap of 3.0 eV is HSE06's by our DFT code.", "As the Fermi level rises through the gap, the defect's charge goes from +1 to 0. (+1/0) is shallow: no deeper state of its electron was found, and a hydrogen-like model with a calculated band mass of 0.31 free-electron masses binds it by roughly 0.03 eV. No negative state was found to be stable in the gap (but no starting structure put a second electron into the first one's distortion).", "Counting from the valence-band top, the study from r²SCAN's energies, in the same gap, has (+1/0) at 2.85 eV. That study's energy at a charge of 0 isn't plain r²SCAN's, whose self-interaction tends to spread a carrier. The trapped electron's energy is taken from its orbital, as calculated in the same structure without that carrier. Not all of that study's levels are settled.", "At a charge of +1, it has 6 O at 2.25 to 2.73 Å, where Na had 6 O at 2.31 to 2.74 Å.", "At a charge of −1 the extra electrons spread widely from each of the search's usual starting structures that settled in PBEsol, whose conduction band lies too low. So four distorted starting structures were relaxed again at a k-point where that band lies 0.75 eV higher. None gave a settled structure with those electrons localised in the gap. A DX centre isn't ruled out.", "A shallow level's depth isn't the hybrid's own, since the model takes its mass and permittivity from the study in r²SCAN. HSE06 often makes so wide a gap too narrow, by a few tenths of an eV or, in the widest, by over 2 eV, so levels may lie further from one edge or both than is given, and one just inside the true gap may be missed."], "on_the_method": {"known_error": "This sort of defect wasn't checked systematically, but donors' levels deeper than 0.1 eV were 0.3 eV from measured ones on average, and anion vacancies' 0.5 eV."}}, "run_times": {"this_property": ["Our DFT code, r²SCAN single point (12 atoms, 4×4×4 k-mesh): 8 s on 4 vCPUs (Intel Xeon).", "Our DFT code, HSE06 single point with band energies (12 atoms, 4×4×4 k-mesh, bands at 2 k-points): 63 s on 16 vCPUs (Intel Xeon).", "Our DFT code, r²SCAN single point with band energies (12 atoms, 135 k-points, bands at 4 k-points): 12 s on 4 vCPUs (Intel Xeon).", "Our DFT code, r²SCAN DFPT Γ-point phonons, permittivity and Born charges with their ground state (12 atoms, 96 k-points, further k-points of its own for the field's response): 64 s on 16 vCPUs (Intel Xeon).", "pydefect, finite-size charge corrections, 14 runs: 2 to 4 s each on 4 vCPUs (AMD EPYC), summing to 37 s.", "Its runs, timed or not, include those on the perfect crystal, and the semilocal search for the defect's structures."]}}